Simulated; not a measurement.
{"material": "amorphous Al₂Ti₂O₇ on 4H-SiC", "family": "amorphous insulators on GaN and silicon carbide", "design": {"channel": "4H-SiC", "host": "Ti", "guest": "Al", "share": 0.5, "nitrogen": 0}, "what": "one periodic stack of amorphous Al₂Ti₂O₇ and 4H-SiC(0001), with two interfaces", "formula": "Al20Ti20C120H24O82Si120", "method": "Quenched from the melt with the learned potential PET-MAD, and partly relaxed in r²SCAN with the channel's inner planes held. The barriers use this stack's line-up, HSE06 edges for the channel, and dielectric-dependent PBE0 edges for the vibrating glass. The channel is two mirrored halves, whose backs are capped with hydrogen and face each other across a gap.", "check_against_measurements": {"summary": "Barriers for holes were compared with 18 photoemission values from three groups, mostly of simple oxides on GaN. A change of insulator within one group's values was 0.63 eV off, against 1.03 eV for predicting no change, but among the metal oxides alone it was hardly better than predicting no change. Barriers for electrons failed the same check (1.6 eV off, no better than no change), and oxynitrides, the interface's own dipole and the other properties are unchecked.", "properties": {"barrier for holes": {"bar": "missed, with an error in a change of 0.63 eV, where 0.5 was allowed and predicting no change gives 1.03", "least_change_taken_as_resolved": "0.65 eV"}}, "failed": {"barrier for electrons": "an error in a change of 1.63 eV, against a bar of 0.50 and 1.60 for predicting no change"}}, "known_limit": "Against 12 measured cases on GaN and SiC, ten of this method's conduction edges were within about 0.8 eV, as often high as low. MgO's was about 3 eV too low, and that of an oxide of Al and Ti 1.5 eV too high. So a change in the barrier for electrons between insulators was no better than predicting none.", "caveats": ["By our own rule, a cell is partly crystallised if its cations' strongest Bragg peak is over half a perfect crystal's. Glassy ones have 0.15 to 0.4 of it, and some lie between.", "The hybrid's gaps of these glasses can miss those of real films by about 2 eV either way. Silica's is 9.9 eV against a measured 8.9 (Afanas'ev and Stesmans, 2000), and MgO's barriers on GaN are 2.3 eV for holes and 0.1 for electrons, against a measured 1.2 and 2.8 (Supardan and colleagues, 2019)."], "why_null": "On GaN, this method put the conduction edge about 3 eV too low for MgO, and 1.5 eV too high for an oxide of Al and Ti, so it gives no barrier for electrons for insulators like those.", "against_photoemission": "This very pair wasn't compared. In the check's Al₂O₃ on 4H-SiC, the insulator's conduction edge over the channel's valence edge is 0.82 eV below one group's measured value, and the barrier for holes is 0.71 eV above one group's measured value. In the check's Al₂Hf₂O₇ on 4H-SiC, the insulator's conduction edge over the channel's valence edge is 0.24 eV below one group's measured value, and the barrier for holes is 1.01 eV above one group's measured value. This design may miss by another amount.", "quench_ps": 13.8, "partly_crystallised": false, "strongest_bragg_peak_of_the_cations": 0.336, "barriers_ev": {"electrons": null, "holes": 2.354}, "r2scan_gap_at_one_k_point_ev": 1.0, "largest_force_left_ev_angstrom": 0.127, "structure_from_learned_potential": {"lattice_angstrom": [[9.228, 5.328, 0.0], [-9.228, 5.328, 0.0], [0.0, 0.0, 44.971]], "sites_fractional": [["Si", 0.0089, 0.5081, 0.6115], ["Si", 0.1745, 0.8444, 0.61], ["Si", 0.0067, 0.0051, 0.6108], ["Si", 0.174, 0.3441, 0.6112], ["Si", 0.339, 0.6782, 0.6097], ["Si", 0.3371, 0.177, 0.6097], ["Si", 0.5043, 0.507, 0.609], ["Si", 0.6687, 0.8382, 0.6081], ["Si", 0.5063, 0.0077, 0.6084], ["Si", 0.6661, 0.337, 0.61], ["Si", 0.8361, 0.6746, 0.6114], ["Si", 0.836, 0.1688, 0.6105], ["C", 0.1708, 0.675, 0.5959], ["C", 0.3395, 0.0099, 0.5955], ["C", 0.1703, 0.1753, 0.5962], ["C", 0.3364, 0.509, 0.5956], ["C", 0.5032, 0.84, 0.5946], ["C", 0.5027, 0.3389, 0.5947], ["C", 0.6705, 0.6724, 0.5952], ["C", 0.8386, 0.0044, 0.5959], ["C", 0.6724, 0.173, 0.5955], ["C", 0.8376, 0.5051, 0.5981], ["C", 0.0049, 0.8382, 0.5961], ["C", 0.0036, 0.3379, 0.5974], ["Si", 0.167, 0.668, 0.5538], ["Si", 0.3342, 0.0018, 0.5535], ["Si", 0.1672, 0.1684, 0.554], ["Si", 0.3335, 0.5014, 0.5537], ["Si", 0.5001, 0.8339, 0.553], ["Si", 0.5001, 0.3338, 0.5533], ["Si", 0.6675, 0.6675, 0.5535], ["Si", 0.8346, 0.0008, 0.5538], ["Si", 0.6677, 0.1678, 0.5536], ["Si", 0.8343, 0.5011, 0.5546], ["Si", 0.0007, 0.8339, 0.554], ["Si", 0.0006, 0.3339, 0.5544], ["C", 0.1667, 0.5, 0.5395], ["C", 0.3333, 0.8333, 0.5395], ["C", 0.1667, 1.0, 0.5395], ["C", 0.3333, 0.3333, 0.5395], ["C", 0.5, 0.6667, 0.5395], ["C", 0.5, 0.1667, 0.5395], ["C", 0.6667, 0.5, 0.5395], ["C", 0.8333, 0.8333, 0.5395], ["C", 0.6667, 1.0, 0.5395], ["C", 0.8333, 0.3333, 0.5395], ["C", 0.0, 0.6667, 0.5395], ["C", 0.0, 0.1667, 0.5395], ["Si", 0.1667, 0.5, 0.4974], ["Si", 0.3333, 0.8333, 0.4974], ["Si", 0.1667, 1.0, 0.4974], ["Si", 0.3333, 0.3333, 0.4974], ["Si", 0.5, 0.6667, 0.4974], ["Si", 0.5, 0.1667, 0.4974], ["Si", 0.6667, 0.5, 0.4974], ["Si", 0.8333, 0.8333, 0.4974], ["Si", 0.6667, 1.0, 0.4974], ["Si", 0.8333, 0.3333, 0.4974], ["Si", 0.0, 0.6667, 0.4974], ["Si", 0.0, 0.1667, 0.4974], ["C", 0.1667, 0.6667, 0.4834], ["C", 0.3333, 0.0, 0.4834], ["C", 0.1667, 0.1667, 0.4834], ["C", 0.3333, 0.5, 0.4834], ["C", 0.5, 0.8333, 0.4834], ["C", 0.5, 0.3333, 0.4834], ["C", 0.6667, 0.6667, 0.4834], ["C", 0.8333, 0.0, 0.4834], ["C", 0.6667, 0.1667, 0.4834], ["C", 0.8333, 0.5, 0.4834], ["C", 0.0, 0.8333, 0.4834], ["C", 0.0, 0.3333, 0.4834], ["Si", 0.1667, 0.6667, 0.4414], ["Si", 0.3333, 0.0, 0.4414], ["Si", 0.1667, 0.1667, 0.4414], ["Si", 0.3333, 0.5, 0.4414], ["Si", 0.5, 0.8333, 0.4414], ["Si", 0.5, 0.3333, 0.4414], ["Si", 0.6667, 0.6667, 0.4414], ["Si", 0.8333, 0.0, 0.4414], ["Si", 0.6667, 0.1667, 0.4414], ["Si", 0.8333, 0.5, 0.4414], ["Si", 0.0, 0.8333, 0.4414], ["Si", 0.0, 0.3333, 0.4414], ["C", 1.0, 0.5, 0.4275], ["C", 0.1667, 0.8333, 0.4275], ["C", 0.0, 0.0, 0.4275], ["C", 0.1667, 0.3333, 0.4275], ["C", 0.3333, 0.6667, 0.4275], ["C", 0.3333, 0.1667, 0.4275], ["C", 0.5, 0.5, 0.4275], ["C", 0.6667, 0.8333, 0.4275], ["C", 0.5, 1.0, 0.4275], ["C", 0.6667, 0.3333, 0.4275], ["C", 0.8333, 0.6667, 0.4275], ["C", 0.8333, 0.1667, 0.4275], ["Si", 1.0, 0.5, 0.3854], ["Si", 0.1667, 0.8333, 0.3854], ["Si", 0.0, 0.0, 0.3854], ["Si", 0.1667, 0.3333, 0.3854], ["Si", 0.3333, 0.6667, 0.3854], ["Si", 0.3333, 0.1667, 0.3854], ["Si", 0.5, 0.5, 0.3854], ["Si", 0.6667, 0.8333, 0.3854], ["Si", 0.5, 1.0, 0.3854], ["Si", 0.6667, 0.3333, 0.3854], ["Si", 0.8333, 0.6667, 0.3854], ["Si", 0.8333, 0.1667, 0.3854], ["C", 0.1667, 0.6667, 0.3714], ["C", 0.3333, 0.0, 0.3714], ["C", 0.1667, 0.1667, 0.3714], ["C", 0.3333, 0.5, 0.3714], ["C", 0.5, 0.8333, 0.3714], ["C", 0.5, 0.3333, 0.3714], ["C", 0.6667, 0.6667, 0.3714], ["C", 0.8333, 0.0, 0.3714], ["C", 0.6667, 0.1667, 0.3714], ["C", 0.8333, 0.5, 0.3714], ["C", 0.0, 0.8333, 0.3714], ["C", 0.0, 0.3333, 0.3714], ["H", 0.1667, 0.6667, 0.3476], ["H", 0.3333, 0.0, 0.3476], ["H", 0.1667, 0.1667, 0.3476], ["H", 0.3333, 0.5, 0.3476], ["H", 0.5, 0.8333, 0.3476], ["H", 0.5, 0.3333, 0.3476], ["H", 0.6667, 0.6667, 0.3476], ["H", 0.8333, 0.0, 0.3476], ["H", 0.6667, 0.1667, 0.3476], ["H", 0.8333, 0.5, 0.3476], ["H", 0.0, 0.8333, 0.3476], ["H", 0.0, 0.3333, 0.3476], ["Si", 0.9968, 0.505, 0.9995], ["Si", 0.1673, 0.8354, 0.0014], ["Si", 1.0, 0.0027, 0.0004], ["Si", 0.166, 0.3305, 0.0005], ["Si", 0.3254, 0.6569, 0.9976], ["Si", 0.3317, 0.1643, 0.0009], ["Si", 0.5006, 0.4976, 0.001], ["Si", 0.6669, 0.8325, 0.0004], ["Si", 0.4967, 0.9968, 0.9995], ["Si", 0.6652, 0.332, 0.0002], ["Si", 0.833, 0.6697, 0.0026], ["Si", 0.8337, 0.1713, 0.9984], ["C", 0.1649, 0.6668, 0.0133], ["C", 0.3325, 0.9983, 0.0151], ["C", 0.1653, 0.1662, 0.0146], ["C", 0.3324, 0.4974, 0.0138], ["C", 0.4956, 0.8274, 0.012], ["C", 0.4992, 0.3312, 0.0143], ["C", 0.6656, 0.6666, 0.0148], ["C", 0.8328, 0.0035, 0.0134], ["C", 0.6655, 0.1643, 0.0135], ["C", 0.8319, 0.5013, 0.0146], ["C", 0.0014, 0.8369, 0.0148], ["C", 0.0003, 0.3378, 0.0129], ["Si", 0.1665, 0.6664, 0.0558], ["Si", 0.3333, 0.9996, 0.0564], ["Si", 0.1664, 0.1666, 0.0563], ["Si", 0.3331, 0.4997, 0.0558], ["Si", 0.4988, 0.8319, 0.0551], ["Si", 0.4999, 0.3328, 0.0561], ["Si", 0.6662, 0.6666, 0.0565], ["Si", 0.8331, 0.0012, 0.0557], ["Si", 0.6665, 0.1659, 0.0556], ["Si", 0.8333, 0.4999, 0.0563], ["Si", 0.0007, 0.8345, 0.0566], ["Si", 0.9998, 0.3344, 0.0556], ["C", 0.1667, 0.5, 0.0699], ["C", 0.3333, 0.8333, 0.0699], ["C", 0.1667, 1.0, 0.0699], ["C", 0.3333, 0.3333, 0.0699], ["C", 0.5, 0.6667, 0.0699], ["C", 0.5, 0.1667, 0.0699], ["C", 0.6667, 0.5, 0.0699], ["C", 0.8333, 0.8333, 0.0699], ["C", 0.6667, 1.0, 0.0699], ["C", 0.8333, 0.3333, 0.0699], ["C", 0.0, 0.6667, 0.0699], ["C", 0.0, 0.1667, 0.0699], ["Si", 0.1667, 0.5, 0.112], ["Si", 0.3333, 0.8333, 0.112], ["Si", 0.1667, 1.0, 0.112], ["Si", 0.3333, 0.3333, 0.112], ["Si", 0.5, 0.6667, 0.112], ["Si", 0.5, 0.1667, 0.112], ["Si", 0.6667, 0.5, 0.112], ["Si", 0.8333, 0.8333, 0.112], ["Si", 0.6667, 1.0, 0.112], ["Si", 0.8333, 0.3333, 0.112], ["Si", 0.0, 0.6667, 0.112], ["Si", 0.0, 0.1667, 0.112], ["C", 0.1667, 0.6667, 0.126], ["C", 0.3333, 0.0, 0.126], ["C", 0.1667, 0.1667, 0.126], ["C", 0.3333, 0.5, 0.126], ["C", 0.5, 0.8333, 0.126], ["C", 0.5, 0.3333, 0.126], ["C", 0.6667, 0.6667, 0.126], ["C", 0.8333, 0.0, 0.126], ["C", 0.6667, 0.1667, 0.126], ["C", 0.8333, 0.5, 0.126], ["C", 0.0, 0.8333, 0.126], ["C", 0.0, 0.3333, 0.126], ["Si", 0.1667, 0.6667, 0.168], ["Si", 0.3333, 0.0, 0.168], ["Si", 0.1667, 0.1667, 0.168], ["Si", 0.3333, 0.5, 0.168], ["Si", 0.5, 0.8333, 0.168], ["Si", 0.5, 0.3333, 0.168], ["Si", 0.6667, 0.6667, 0.168], ["Si", 0.8333, 0.0, 0.168], ["Si", 0.6667, 0.1667, 0.168], ["Si", 0.8333, 0.5, 0.168], ["Si", 0.0, 0.8333, 0.168], ["Si", 0.0, 0.3333, 0.168], ["C", 1.0, 0.5, 0.1818], ["C", 0.1667, 0.8333, 0.1818], ["C", 0.0, 0.0, 0.1818], ["C", 0.1667, 0.3333, 0.1818], ["C", 0.3333, 0.6667, 0.1818], ["C", 0.3333, 0.1667, 0.1818], ["C", 0.5, 0.5, 0.1818], ["C", 0.6667, 0.8333, 0.1818], ["C", 0.5, 1.0, 0.1818], ["C", 0.6667, 0.3333, 0.1818], ["C", 0.8333, 0.6667, 0.1818], ["C", 0.8333, 0.1667, 0.1818], ["Si", 1.0, 0.5, 0.224], ["Si", 0.1667, 0.8333, 0.224], ["Si", 0.0, 0.0, 0.224], ["Si", 0.1667, 0.3333, 0.224], ["Si", 0.3333, 0.6667, 0.224], ["Si", 0.3333, 0.1667, 0.224], ["Si", 0.5, 0.5, 0.224], ["Si", 0.6667, 0.8333, 0.224], ["Si", 0.5, 1.0, 0.224], ["Si", 0.6667, 0.3333, 0.224], ["Si", 0.8333, 0.6667, 0.224], ["Si", 0.8333, 0.1667, 0.224], ["C", 0.1667, 0.6667, 0.238], ["C", 0.3333, 0.0, 0.238], ["C", 0.1667, 0.1667, 0.238], ["C", 0.3333, 0.5, 0.238], ["C", 0.5, 0.8333, 0.238], ["C", 0.5, 0.3333, 0.238], ["C", 0.6667, 0.6667, 0.238], ["C", 0.8333, 0.0, 0.238], ["C", 0.6667, 0.1667, 0.238], ["C", 0.8333, 0.5, 0.238], ["C", 0.0, 0.8333, 0.238], ["C", 0.0, 0.3333, 0.238], ["H", 0.1667, 0.6667, 0.2618], ["H", 0.3333, 0.0, 0.2618], ["H", 0.1667, 0.1667, 0.2618], ["H", 0.3333, 0.5, 0.2618], ["H", 0.5, 0.8333, 0.2618], ["H", 0.5, 0.3333, 0.2618], ["H", 0.6667, 0.6667, 0.2618], ["H", 0.8333, 0.0, 0.2618], ["H", 0.6667, 0.1667, 0.2618], ["H", 0.8333, 0.5, 0.2618], ["H", 0.0, 0.8333, 0.2618], ["H", 0.0, 0.3333, 0.2618], ["O", 0.876, 0.3675, 0.8496], ["O", 0.0453, 0.5173, 0.6474], ["Ti", 0.279, 0.3835, 0.7704], ["O", 0.6868, 0.5089, 0.8664], ["O", 0.8292, 0.684, 0.6468], ["Ti", 0.1004, 0.8762, 0.8398], ["Al", 0.5629, 0.9571, 0.7979], ["O", 0.9537, 0.7587, 0.9142], ["O", 0.2256, 0.7227, 0.6947], ["O", 0.85, 0.4857, 0.8018], ["Ti", 0.0254, 0.1522, 0.9322], ["O", 0.786, 0.8895, 0.693], ["O", 0.866, 0.1414, 0.8661], ["O", 0.1677, 0.1613, 0.9104], ["Ti", 0.3652, 0.8838, 0.6732], ["Ti", 0.5201, 0.4898, 0.9249], ["Al", 0.3334, 0.0038, 0.9479], ["Al", 0.9279, 0.9098, 0.7854], ["O", 0.8508, 0.1998, 0.9618], ["O", 0.3316, 0.187, 0.6469], ["O", 0.3393, 0.699, 0.6464], ["O", 0.3221, 0.1441, 0.9655], ["O", 0.9733, 0.9099, 0.859], ["O", 0.1604, 0.3175, 0.9638], ["O", 0.9317, 0.5797, 0.7184], ["O", 0.1309, 0.721, 0.8099], ["Al", 0.6597, 0.3487, 0.885], ["O", 0.5503, 0.9606, 0.6987], ["Ti", 0.8158, 0.8281, 0.9378], ["O", 0.026, 0.8355, 0.6922], ["O", 0.6831, 0.4516, 0.7554], ["O", 0.1032, 0.2609, 0.7496], ["Ti", 0.5073, 0.2263, 0.6759], ["O", 0.7222, 0.173, 0.8052], ["Al", 0.8381, 0.7521, 0.6821], ["O", 0.0226, 0.0045, 0.6464], ["O", 0.0601, 0.3501, 0.9153], ["O", 0.6825, 0.3375, 0.9647], ["O", 0.6588, 0.8488, 0.6443], ["O", 0.0985, 0.9485, 0.8019], ["O", 0.1601, 0.1281, 0.6992], ["Al", 0.2566, 0.6854, 0.7849], ["O", 0.1713, 0.7155, 0.7547], ["Ti", 0.0147, 0.3399, 0.8722], ["Al", 0.2226, 0.467, 0.938], ["Al", 0.1019, 0.8081, 0.7763], ["O", 0.6939, 0.5948, 0.7025], ["O", 0.9216, 0.9819, 0.7508], ["O", 0.4123, 0.286, 0.8564], ["O", 0.5387, 0.3107, 0.8032], ["Ti", 0.8323, 0.706, 0.8775], ["O", 0.5965, 0.1957, 0.8601], ["O", 0.6389, 0.3192, 0.6459], ["Ti", 0.7908, 0.9454, 0.8483], ["Ti", 0.1923, 0.5448, 0.6734], ["O", 0.3644, 0.4948, 0.915], ["O", 0.7986, 0.3655, 0.9079], ["O", 0.2877, 0.6176, 0.9624], ["Al", 0.1529, 0.9973, 0.6705], ["O", 0.8224, 0.1486, 0.6472], ["O", 0.1329, 0.533, 0.8509], ["O", 0.6883, 0.6619, 0.9166], ["O", 0.8712, 0.3273, 0.7534], ["Al", 0.5207, 0.5697, 0.716], ["Ti", 0.3189, 0.1612, 0.89], ["Al", 0.766, 0.5768, 0.7851], ["Ti", 0.2586, 0.476, 0.8325], ["O", 0.2051, 0.4993, 0.7905], ["O", 0.645, 0.9974, 0.758], ["O", 0.5142, 0.007, 0.6452], ["O", 0.853, 0.6916, 0.9663], ["O", 0.3478, 0.0319, 0.6892], ["O", 0.4344, 0.7743, 0.7942], ["O", 0.8698, 0.9939, 0.9166], ["Ti", 0.5268, 0.4723, 0.8344], ["O", 0.4738, 0.9887, 0.9639], ["O", 0.8039, 0.1221, 0.7121], ["O", 0.8303, 0.9435, 0.8101], ["O", 0.5616, 0.1846, 0.7558], ["O", 0.146, 0.3092, 0.8541], ["O", 0.6603, 0.2778, 0.7046], ["Al", 0.8228, 0.3379, 0.9443], ["O", 0.3401, 0.3807, 0.8081], ["O", 0.6884, 0.8296, 0.9644], ["O", 0.3646, 0.5261, 0.6933], ["O", 0.6043, 0.7357, 0.7369], ["Al", 0.7393, 0.1733, 0.8446], ["O", 0.4336, 0.0157, 0.8078], ["Ti", 0.7367, 0.3069, 0.7799], ["O", 0.7117, 0.7721, 0.8667], ["Al", 0.3565, 0.3878, 0.6677], ["O", 0.9939, 0.0045, 0.9637], ["O", 0.448, 0.4599, 0.75], ["O", 0.27, 0.0207, 0.8553], ["Al", 0.6308, 0.1133, 0.7271], ["O", 0.4992, 0.4997, 0.6443], ["O", 0.9705, 0.6784, 0.8547], ["Al", 0.0916, 0.7431, 0.7178], ["Ti", 0.1343, 0.0855, 0.7366], ["O", 0.5081, 0.4942, 0.965], ["O", 0.6553, 0.6013, 0.8093], ["O", 0.9071, 0.7412, 0.7753], ["Al", 0.9973, 0.693, 0.9459], ["O", 0.6366, 0.9707, 0.838], ["O", 0.4537, 0.3391, 0.6944], ["O", 0.1977, 0.3696, 0.6483], ["O", 0.1644, 0.8341, 0.9632], ["Al", 0.4895, 0.3046, 0.7624], ["Ti", 0.4483, 0.1526, 0.8309], ["Al", 0.9867, 0.5486, 0.8317], ["O", 0.4327, 0.5601, 0.8501], ["Al", 0.7509, 0.4723, 0.7164], ["O", 0.506, 0.32, 0.9089], ["Ti", 0.7099, 0.992, 0.6709], ["Ti", 0.7335, 0.917, 0.7336], ["O", 0.9798, 0.5188, 0.961], ["Ti", 0.9699, 0.2832, 0.7272], ["O", 0.3332, 0.0261, 0.9104], ["O", 0.2952, 0.202, 0.7619], ["O", 0.203, 0.8758, 0.6463], ["O", 0.1398, 0.9177, 0.7433], ["O", 0.072, 0.4228, 0.7022]]}, "structure_after_r2scan": {"lattice_angstrom": [[9.228, 5.328, 0.0], [-9.228, 5.328, 0.0], [0.0, 0.0, 44.971]], "sites_fractional": [["Si", 0.0066, 0.5037, 0.611], ["Si", 0.1714, 0.8392, 0.6093], ["Si", 0.0055, 0.0006, 0.6106], ["Si", 0.1715, 0.3397, 0.61], ["Si", 0.3368, 0.6735, 0.6091], ["Si", 0.336, 0.1747, 0.609], ["Si", 0.503, 0.5042, 0.6085], ["Si", 0.6671, 0.8344, 0.6074], ["Si", 0.5037, 0.0033, 0.6081], ["Si", 0.6636, 0.3328, 0.6099], ["Si", 0.8335, 0.6703, 0.6108], ["Si", 0.8334, 0.1639, 0.6103], ["C", 0.1689, 0.671, 0.5957], ["C", 0.3373, 0.0065, 0.5956], ["C", 0.1682, 0.1712, 0.5959], ["C", 0.3351, 0.5057, 0.5952], ["C", 0.5014, 0.8364, 0.5944], ["C", 0.502, 0.3367, 0.5945], ["C", 0.6688, 0.6693, 0.5949], ["C", 0.8376, 0.001, 0.5958], ["C", 0.6703, 0.1695, 0.5956], ["C", 0.8355, 0.5012, 0.5981], ["C", 0.0026, 0.8341, 0.5958], ["C", 0.0009, 0.3337, 0.5971], ["Si", 0.1666, 0.6672, 0.5537], ["Si", 0.334, 0.0014, 0.5535], ["Si", 0.1668, 0.1675, 0.5538], ["Si", 0.3334, 0.5011, 0.5535], ["Si", 0.4997, 0.8333, 0.5529], ["Si", 0.5002, 0.3335, 0.5532], ["Si", 0.6671, 0.667, 0.5533], ["Si", 0.8346, 0.0002, 0.5537], ["Si", 0.6674, 0.1672, 0.5536], ["Si", 0.8338, 0.5001, 0.5545], ["Si", 0.0002, 0.8331, 0.5539], ["Si", 0.9999, 0.333, 0.5542], ["C", 0.1667, 0.5, 0.5395], ["C", 0.3333, 0.8333, 0.5395], ["C", 0.1667, 1.0, 0.5395], ["C", 0.3333, 0.3333, 0.5395], ["C", 0.5, 0.6667, 0.5395], ["C", 0.5, 0.1667, 0.5395], ["C", 0.6667, 0.5, 0.5395], ["C", 0.8333, 0.8333, 0.5395], ["C", 0.6667, 1.0, 0.5395], ["C", 0.8333, 0.3333, 0.5395], ["C", 0.0, 0.6667, 0.5395], ["C", 0.0, 0.1667, 0.5395], ["Si", 0.1667, 0.5, 0.4974], ["Si", 0.3333, 0.8333, 0.4974], ["Si", 0.1667, 1.0, 0.4974], ["Si", 0.3333, 0.3333, 0.4974], ["Si", 0.5, 0.6667, 0.4974], ["Si", 0.5, 0.1667, 0.4974], ["Si", 0.6667, 0.5, 0.4974], ["Si", 0.8333, 0.8333, 0.4974], ["Si", 0.6667, 1.0, 0.4974], ["Si", 0.8333, 0.3333, 0.4974], ["Si", 0.0, 0.6667, 0.4974], ["Si", 0.0, 0.1667, 0.4974], ["C", 0.1667, 0.6667, 0.4834], ["C", 0.3333, 0.0, 0.4834], ["C", 0.1667, 0.1667, 0.4834], ["C", 0.3333, 0.5, 0.4834], ["C", 0.5, 0.8333, 0.4834], ["C", 0.5, 0.3333, 0.4834], ["C", 0.6667, 0.6667, 0.4834], ["C", 0.8333, 0.0, 0.4834], ["C", 0.6667, 0.1667, 0.4834], ["C", 0.8333, 0.5, 0.4834], ["C", 0.0, 0.8333, 0.4834], ["C", 0.0, 0.3333, 0.4834], ["Si", 0.1667, 0.6667, 0.4414], ["Si", 0.3333, 0.0, 0.4414], ["Si", 0.1667, 0.1667, 0.4414], ["Si", 0.3333, 0.5, 0.4414], ["Si", 0.5, 0.8333, 0.4414], ["Si", 0.5, 0.3333, 0.4414], ["Si", 0.6667, 0.6667, 0.4414], ["Si", 0.8333, 0.0, 0.4414], ["Si", 0.6667, 0.1667, 0.4414], ["Si", 0.8333, 0.5, 0.4414], ["Si", 0.0, 0.8333, 0.4414], ["Si", 0.0, 0.3333, 0.4414], ["C", 1.0, 0.5, 0.4275], ["C", 0.1667, 0.8333, 0.4275], ["C", 0.0, 0.0, 0.4275], ["C", 0.1667, 0.3333, 0.4275], ["C", 0.3333, 0.6667, 0.4275], ["C", 0.3333, 0.1667, 0.4275], ["C", 0.5, 0.5, 0.4275], ["C", 0.6667, 0.8333, 0.4275], ["C", 0.5, 1.0, 0.4275], ["C", 0.6667, 0.3333, 0.4275], ["C", 0.8333, 0.6667, 0.4275], ["C", 0.8333, 0.1667, 0.4275], ["Si", 1.0, 0.5, 0.3854], ["Si", 0.1667, 0.8333, 0.3854], ["Si", 0.0, 0.0, 0.3854], ["Si", 0.1667, 0.3333, 0.3854], ["Si", 0.3333, 0.6667, 0.3854], ["Si", 0.3333, 0.1667, 0.3854], ["Si", 0.5, 0.5, 0.3854], ["Si", 0.6667, 0.8333, 0.3854], ["Si", 0.5, 1.0, 0.3854], ["Si", 0.6667, 0.3333, 0.3854], ["Si", 0.8333, 0.6667, 0.3854], ["Si", 0.8333, 0.1667, 0.3854], ["C", 0.1667, 0.6667, 0.3714], ["C", 0.3333, 0.0, 0.3714], ["C", 0.1667, 0.1667, 0.3714], ["C", 0.3333, 0.5, 0.3714], ["C", 0.5, 0.8333, 0.3714], ["C", 0.5, 0.3333, 0.3714], ["C", 0.6667, 0.6667, 0.3714], ["C", 0.8333, 0.0, 0.3714], ["C", 0.6667, 0.1667, 0.3714], ["C", 0.8333, 0.5, 0.3714], ["C", 0.0, 0.8333, 0.3714], ["C", 0.0, 0.3333, 0.3714], ["H", 0.1667, 0.6667, 0.3476], ["H", 0.3333, 0.0, 0.3476], ["H", 0.1667, 0.1667, 0.3476], ["H", 0.3333, 0.5, 0.3476], ["H", 0.5, 0.8333, 0.3476], ["H", 0.5, 0.3333, 0.3476], ["H", 0.6667, 0.6667, 0.3476], ["H", 0.8333, 0.0, 0.3476], ["H", 0.6667, 0.1667, 0.3476], ["H", 0.8333, 0.5, 0.3476], ["H", 0.0, 0.8333, 0.3476], ["H", 0.0, 0.3333, 0.3476], ["Si", 0.9949, 0.5007, 0.9995], ["Si", 0.165, 0.8318, 0.0013], ["Si", 0.9977, 0.9983, 0.0004], ["Si", 0.1641, 0.3269, 0.0002], ["Si", 0.323, 0.6533, 0.997], ["Si", 0.3301, 0.1615, 0.0002], ["Si", 0.4981, 0.4943, 0.0008], ["Si", 0.6643, 0.829, 0.0001], ["Si", 0.4954, 0.9943, 0.9991], ["Si", 0.6634, 0.3292, 0.9999], ["Si", 0.8311, 0.6661, 0.0025], ["Si", 0.8316, 0.1673, 0.9984], ["C", 0.1633, 0.6636, 0.013], ["C", 0.3309, 0.9958, 0.0148], ["C", 0.1638, 0.1629, 0.0142], ["C", 0.3305, 0.4946, 0.0135], ["C", 0.4939, 0.8249, 0.0117], ["C", 0.4974, 0.3285, 0.014], ["C", 0.6637, 0.6635, 0.0145], ["C", 0.8308, 0.9997, 0.0131], ["C", 0.6639, 0.1618, 0.0133], ["C", 0.8303, 0.4981, 0.0144], ["C", 0.9994, 0.8333, 0.0147], ["C", 0.9987, 0.3342, 0.0127], ["Si", 0.1662, 0.6659, 0.0557], ["Si", 0.3329, 0.9992, 0.0562], ["Si", 0.1662, 0.166, 0.0561], ["Si", 0.3328, 0.4992, 0.0557], ["Si", 0.4984, 0.8312, 0.055], ["Si", 0.4995, 0.3321, 0.0559], ["Si", 0.6659, 0.6659, 0.0563], ["Si", 0.8327, 0.0005, 0.0556], ["Si", 0.6661, 0.1653, 0.0555], ["Si", 0.8329, 0.4994, 0.0562], ["Si", 0.0005, 0.834, 0.0565], ["Si", 0.9996, 0.3339, 0.0555], ["C", 0.1667, 0.5, 0.0699], ["C", 0.3333, 0.8333, 0.0699], ["C", 0.1667, 1.0, 0.0699], ["C", 0.3333, 0.3333, 0.0699], ["C", 0.5, 0.6667, 0.0699], ["C", 0.5, 0.1667, 0.0699], ["C", 0.6667, 0.5, 0.0699], ["C", 0.8333, 0.8333, 0.0699], ["C", 0.6667, 1.0, 0.0699], ["C", 0.8333, 0.3333, 0.0699], ["C", 0.0, 0.6667, 0.0699], ["C", 0.0, 0.1667, 0.0699], ["Si", 0.1667, 0.5, 0.112], ["Si", 0.3333, 0.8333, 0.112], ["Si", 0.1667, 1.0, 0.112], ["Si", 0.3333, 0.3333, 0.112], ["Si", 0.5, 0.6667, 0.112], ["Si", 0.5, 0.1667, 0.112], ["Si", 0.6667, 0.5, 0.112], ["Si", 0.8333, 0.8333, 0.112], ["Si", 0.6667, 1.0, 0.112], ["Si", 0.8333, 0.3333, 0.112], ["Si", 0.0, 0.6667, 0.112], ["Si", 0.0, 0.1667, 0.112], ["C", 0.1667, 0.6667, 0.126], ["C", 0.3333, 0.0, 0.126], ["C", 0.1667, 0.1667, 0.126], ["C", 0.3333, 0.5, 0.126], ["C", 0.5, 0.8333, 0.126], ["C", 0.5, 0.3333, 0.126], ["C", 0.6667, 0.6667, 0.126], ["C", 0.8333, 0.0, 0.126], ["C", 0.6667, 0.1667, 0.126], ["C", 0.8333, 0.5, 0.126], ["C", 0.0, 0.8333, 0.126], ["C", 0.0, 0.3333, 0.126], ["Si", 0.1667, 0.6667, 0.168], ["Si", 0.3333, 0.0, 0.168], ["Si", 0.1667, 0.1667, 0.168], ["Si", 0.3333, 0.5, 0.168], ["Si", 0.5, 0.8333, 0.168], ["Si", 0.5, 0.3333, 0.168], ["Si", 0.6667, 0.6667, 0.168], ["Si", 0.8333, 0.0, 0.168], ["Si", 0.6667, 0.1667, 0.168], ["Si", 0.8333, 0.5, 0.168], ["Si", 0.0, 0.8333, 0.168], ["Si", 0.0, 0.3333, 0.168], ["C", 1.0, 0.5, 0.1818], ["C", 0.1667, 0.8333, 0.1818], ["C", 0.0, 0.0, 0.1818], ["C", 0.1667, 0.3333, 0.1818], ["C", 0.3333, 0.6667, 0.1818], ["C", 0.3333, 0.1667, 0.1818], ["C", 0.5, 0.5, 0.1818], ["C", 0.6667, 0.8333, 0.1818], ["C", 0.5, 1.0, 0.1818], ["C", 0.6667, 0.3333, 0.1818], ["C", 0.8333, 0.6667, 0.1818], ["C", 0.8333, 0.1667, 0.1818], ["Si", 1.0, 0.5, 0.224], ["Si", 0.1667, 0.8333, 0.224], ["Si", 0.0, 0.0, 0.224], ["Si", 0.1667, 0.3333, 0.224], ["Si", 0.3333, 0.6667, 0.224], ["Si", 0.3333, 0.1667, 0.224], ["Si", 0.5, 0.5, 0.224], ["Si", 0.6667, 0.8333, 0.224], ["Si", 0.5, 1.0, 0.224], ["Si", 0.6667, 0.3333, 0.224], ["Si", 0.8333, 0.6667, 0.224], ["Si", 0.8333, 0.1667, 0.224], ["C", 0.1667, 0.6667, 0.238], ["C", 0.3333, 0.0, 0.238], ["C", 0.1667, 0.1667, 0.238], ["C", 0.3333, 0.5, 0.238], ["C", 0.5, 0.8333, 0.238], ["C", 0.5, 0.3333, 0.238], ["C", 0.6667, 0.6667, 0.238], ["C", 0.8333, 0.0, 0.238], ["C", 0.6667, 0.1667, 0.238], ["C", 0.8333, 0.5, 0.238], ["C", 0.0, 0.8333, 0.238], ["C", 0.0, 0.3333, 0.238], ["H", 0.1667, 0.6667, 0.2618], ["H", 0.3333, 0.0, 0.2618], ["H", 0.1667, 0.1667, 0.2618], ["H", 0.3333, 0.5, 0.2618], ["H", 0.5, 0.8333, 0.2618], ["H", 0.5, 0.3333, 0.2618], ["H", 0.6667, 0.6667, 0.2618], ["H", 0.8333, 0.0, 0.2618], ["H", 0.6667, 0.1667, 0.2618], ["H", 0.8333, 0.5, 0.2618], ["H", 0.0, 0.8333, 0.2618], ["H", 0.0, 0.3333, 0.2618], ["O", 0.8673, 0.3424, 0.8488], ["O", 0.0419, 0.5086, 0.647], ["Ti", 0.2675, 0.3551, 0.7703], ["O", 0.6774, 0.4848, 0.8662], ["O", 0.8232, 0.6753, 0.6462], ["Ti", 0.0888, 0.8533, 0.8401], ["Al", 0.5522, 0.9322, 0.7977], ["O", 0.9477, 0.7387, 0.9133], ["O", 0.2184, 0.7058, 0.6943], ["O", 0.8386, 0.4586, 0.8013], ["Ti", 0.0188, 0.1404, 0.9326], ["O", 0.7771, 0.8691, 0.6928], ["O", 0.8585, 0.1184, 0.8651], ["O", 0.1598, 0.1477, 0.91], ["Ti", 0.3592, 0.8676, 0.6724], ["Ti", 0.5122, 0.476, 0.925], ["Al", 0.3298, 0.9971, 0.9482], ["Al", 0.9124, 0.88, 0.7853], ["O", 0.8475, 0.192, 0.9615], ["O", 0.3342, 0.1914, 0.6463], ["O", 0.335, 0.6907, 0.6461], ["O", 0.321, 0.1407, 0.9647], ["O", 0.9619, 0.8868, 0.859], ["O", 0.1575, 0.3105, 0.9634], ["O", 0.9245, 0.5513, 0.7188], ["O", 0.1191, 0.6922, 0.8093], ["Al", 0.6477, 0.3254, 0.8856], ["O", 0.5408, 0.9427, 0.6979], ["Ti", 0.8078, 0.8161, 0.9384], ["O", 0.0132, 0.8081, 0.692], ["O", 0.6707, 0.4241, 0.7551], ["O", 0.0933, 0.2368, 0.7489], ["Ti", 0.4993, 0.2125, 0.6751], ["O", 0.7108, 0.1441, 0.8053], ["Al", 0.8259, 0.7303, 0.6822], ["O", 0.0226, 0.9967, 0.6462], ["O", 0.0565, 0.3386, 0.9145], ["O", 0.6799, 0.3336, 0.9643], ["O", 0.6554, 0.8409, 0.6438], ["O", 0.0834, 0.9198, 0.8019], ["O", 0.1461, 0.0995, 0.7], ["Al", 0.2467, 0.6595, 0.7847], ["O", 0.1631, 0.6909, 0.7544], ["Ti", 0.0069, 0.3189, 0.8715], ["Al", 0.218, 0.4585, 0.9379], ["Al", 0.0896, 0.7799, 0.7763], ["O", 0.689, 0.5718, 0.7023], ["O", 0.9082, 0.9535, 0.7507], ["O", 0.403, 0.2626, 0.8559], ["O", 0.5287, 0.2838, 0.8033], ["Ti", 0.8224, 0.6831, 0.8777], ["O", 0.5878, 0.1726, 0.8605], ["O", 0.633, 0.3096, 0.6459], ["Ti", 0.7773, 0.9195, 0.8482], ["Ti", 0.1855, 0.5283, 0.6727], ["O", 0.3584, 0.4829, 0.9144], ["O", 0.7895, 0.3454, 0.9077], ["O", 0.2841, 0.611, 0.9617], ["Al", 0.1381, 0.9702, 0.6711], ["O", 0.8172, 0.1384, 0.647], ["O", 0.1227, 0.5084, 0.8501], ["O", 0.6821, 0.6484, 0.9165], ["O", 0.8545, 0.2977, 0.7528], ["Al", 0.5079, 0.5347, 0.7144], ["Ti", 0.3094, 0.1433, 0.8902], ["Al", 0.7543, 0.5492, 0.7847], ["Ti", 0.2499, 0.4513, 0.8319], ["O", 0.1949, 0.473, 0.79], ["O", 0.6326, 0.9712, 0.7572], ["O", 0.5082, 0.9989, 0.645], ["O", 0.851, 0.6858, 0.966], ["O", 0.3379, 0.0179, 0.6877], ["O", 0.4246, 0.7495, 0.7938], ["O", 0.8658, 0.9804, 0.9161], ["Ti", 0.518, 0.4485, 0.8346], ["O", 0.4732, 0.986, 0.9635], ["O", 0.7956, 0.1002, 0.7116], ["O", 0.814, 0.9138, 0.8099], ["O", 0.5496, 0.1581, 0.7557], ["O", 0.1366, 0.2848, 0.8532], ["O", 0.649, 0.2553, 0.7043], ["Al", 0.8185, 0.3295, 0.9445], ["O", 0.3296, 0.354, 0.8082], ["O", 0.6812, 0.8222, 0.9638], ["O", 0.354, 0.5071, 0.6923], ["O", 0.5907, 0.7054, 0.7352], ["Al", 0.729, 0.1482, 0.8448], ["O", 0.4207, 0.9902, 0.8075], ["Ti", 0.7241, 0.2784, 0.78], ["O", 0.699, 0.7432, 0.8653], ["Al", 0.3525, 0.3742, 0.6656], ["O", 0.9894, 0.995, 0.9634], ["O", 0.4346, 0.4316, 0.7496], ["O", 0.2592, 0.9995, 0.8551], ["Al", 0.6215, 0.0908, 0.7268], ["O", 0.4968, 0.4966, 0.6439], ["O", 0.9574, 0.6546, 0.8535], ["Al", 0.0816, 0.717, 0.7177], ["Ti", 0.1207, 0.0575, 0.7372], ["O", 0.5026, 0.4882, 0.9647], ["O", 0.6419, 0.5735, 0.8083], ["O", 0.8947, 0.7133, 0.7745], ["Al", 0.995, 0.6849, 0.946], ["O", 0.6235, 0.9448, 0.8384], ["O", 0.4494, 0.3314, 0.6942], ["O", 0.194, 0.3623, 0.647], ["O", 0.1613, 0.829, 0.9629], ["Al", 0.4772, 0.2767, 0.763], ["Ti", 0.4376, 0.1256, 0.8313], ["Al", 0.9754, 0.5239, 0.8313], ["O", 0.424, 0.5376, 0.8495], ["Al", 0.7436, 0.4482, 0.7165], ["O", 0.4952, 0.303, 0.9087], ["Ti", 0.7063, 0.9815, 0.6704], ["Ti", 0.7188, 0.8869, 0.733], ["O", 0.9764, 0.5114, 0.9605], ["Ti", 0.9607, 0.2608, 0.7264], ["O", 0.3243, 0.0085, 0.9103], ["O", 0.2836, 0.1745, 0.7624], ["O", 0.1956, 0.8633, 0.6459], ["O", 0.1271, 0.8897, 0.7431], ["O", 0.0606, 0.3946, 0.7004]]}, "definitions": "The barrier for holes is the channel's valence edge less the insulator's, and that for electrons is the insulator's conduction edge less the channel's. By our own rule, the glass's valence edge passes over one filled level for every 20 anions, which in oxides usually puts it 0.2 to 0.7 eV under the highest, and with nitrogen can put it further. Its conduction edge passes over up to as many empty levels that are spread over fewer than ten atoms.", "run_times": ["r²SCAN and HSE06 on the channel's crystal (8 atoms): 8 s on 16 vCPUs (Intel Xeon).", "melt, quench and vibrations of the glass with PET-MAD, 6 runs (110 atoms): 818 to 1,363 s each on 4 vCPUs (Intel Xeon).", "r²SCAN relaxation of the glass in the DFT code, 6 runs (110 atoms): 114 to 442 s each on 16 vCPUs (AMD EPYC, Intel Xeon).", "levels of the glass in the DFT code, once with HSE06 and twice with dielectric-dependent PBE0, 6 runs (110 atoms): 258 to 387 s each on 16 vCPUs (AMD EPYC, Intel Xeon).", "melt and quench of the insulator on the channel with PET-MAD, 10 runs (290 atoms): 735 to 1,549 s each on 16 vCPUs (AMD EPYC, Intel Xeon).", "r²SCAN relaxation of the stack in the DFT code, 10 runs (386 atoms): 196 to 386 s each on 16 vCPUs (AMD EPYC)."]}